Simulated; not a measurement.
{"formula": "La2ScIn", "space_group": "P4/mmm", "property": "optical response and colour of a metal", "method": {"name": "r²SCAN", "program": "dft", "known_error": "In our tests on 21 metals, its reflectance near 633 nm missed the measured one by 4 percentage points in the median, but by 19 to 28 in copper, TiN and AuAl₂, and in an earlier test by 38 in VN."}, "notes": ["The spectrum is that of independent particles, without local fields or spin–orbit coupling. The free electrons' damping isn't calculated, but taken as 0.1 eV. The transitions between bands are smeared by 0.1 eV, and their lifetimes, which would smooth peaks and dips, are left out.", "A reflectance is a flat surface's at normal incidence, and the colour is that of its mirror reflection in daylight. They and ε are means over polarisations. The film is free-standing and has that mean ε, and the sunlight is AM1.5G. The sphere is far smaller than the wavelength, and a value for a range is a mean over photon energy.", "r²SCAN misplaces the f levels of La, so the transitions from or to them are unreliable.", "The lowest plasmon is taken as the first energy at which ε₁ rises through zero with an ε₂ under 2, or under 5 if that zero is sharp. The strongest peak of energy loss can lie far higher. Over 8 eV ε₁ often grazes zero, so the plasmon can be many eV wide, and another zero could have counted. Its energy hasn't been tested against measurement."], "values": {"unscreened_plasma_energy_of_free_electrons_eV": 3.09, "least_unscreened_plasma_energy_over_polarisations_eV": 2.75, "polarisation_of_plasmon_and_onset": "across c", "lowest_plasmon_eV": 11.39, "interband_onset_eV": null, "reflectance_percent": {"450 nm": 57, "550 nm": 56, "633 nm": 63, "650 nm": 63}, "permittivity_at_633_nm": {"ε1": -8.4, "ε2": 19}, "interband_ε2": {"0.5 eV": 71, "0.75 eV": 48, "1 eV": 36, "1.25 eV": 45, "1.5 eV": 34, "2 eV": 18, "3 eV": 10, "5 eV": 5.5}, "plasmonic_quality_−ε1/ε2_at_633_nm": 0.44, "colour_CIELAB": {"L*": 81, "a*": 4, "b*": 1, "C*": 5}, "sunlight_absorbed_by_an_opaque_piece_percent": 37, "daylight_through_a_10_nm_film_percent": 26, "width_of_hyperbolic_range_eV": 0.0, "absorption_of_a_small_sphere_in_water_um2_per_um3": {"400 to 700 nm": 18, "700 to 1350 nm": 3.9}, "mean_interband_ε2_from_800_to_2500_nm": 45}, "structure": {"cell": {"a": 4.826, "c": 5.062}, "sites": [["La", "2e", 0, 0.5, 0.5], ["Sc", "1a", 0, 0, 0], ["In", "1c", 0.5, 0.5, 0]], "relaxed_in": "r²SCAN", "starting_structure": "a calculated one from the Alexandria database"}, "ground_state": {"method": "r²SCAN", "program": "dft", "energy_above_hull_meV_per_atom": 66, "magnetic_order": "none"}, "notes_on_the_results": {"notes": ["The free electrons' plasma energy is 3.09 eV (3.2 across c and 2.8 along c). The plasmon is given for light polarised across c, where the crystal conducts best. That polarisation's ε₁ first rises through zero at 0.92 eV, but with an ε₂ of 37 that is too damped to count as a plasmon. The lowest zero that is sharp, or has little loss, is the plasmon at 11.39 eV.", "For light polarised across c, the ε₂ of the transitions between bands is already over 1 at 0.3 eV, the lowest energy that is looked at, so no onset is given. A clear window, in which it stays under 1 just above the plasmon, is looked for only where the plasmon lies under 5 eV.", "At 633 nm, depending on the polarisation, it reflects 66% across c and 58% along c, a contrast of 8 points.", "The absorption of a small sphere of it in water has no strong, clear peak between 0.5 and 5 eV, but rises to 92 μm² per μm³ by 5 eV. The sphere's plasmon needs ε₁ near −3.5 and a small ε₂.", "From 0.39 eV to 0.92 eV, ε₁ is negative for one polarisation and positive for another, and that is the widest of several such stretches. But to count as hyperbolic it has to be larger in size than ε₂ in both, and no such range is 0.05 eV wide. Within that stretch it comes nearest at 0.63 eV, where ε is −15 + 74i across c and 12 + 55i along c."]}, "run_times": {"this_property": ["r²SCAN single point with independent-particle optics (4 atoms, 490 k-points, 245-point k-mesh for the optics, 86 bands, k·p interpolation between the k-points): 41 s on 4 vCPUs (AMD EPYC)."]}}